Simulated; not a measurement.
{"formula": "Cs3Sb2Cl9", "space_group": "P321", "property": "relaxed structure and ground state", "method": {"name": "LAK", "program": "VASP 6.6.1", "in_general": "The crystal is relaxed with density functional theory in VASP, a plane-wave PAW code, using LAK, a meta-GGA functional, with spin. DFT starts from a learned potential's guess (PET-MAD or PET-OMat) where that lies near the starting structure, and from the starting structure too where the guess goes far. A few collinear magnetic orders are tried wherever a moment survives, and the relaxation keeps the starting symmetry unless such an order lowers it. All this is at 0 K, for perfectly ordered crystals, without zero-point energy, spin–orbit coupling, a Hubbard U or long-range dispersion forces. VASP gives the energies, forces and stresses, and our own optimiser moves the atoms and the cell, with the stress corrected for the finite cutoff."}, "structure": {"cell": {"a": 7.586, "c": 9.344}, "sites": [["Cs", "1a", 0, 0, 0], ["Cs", "2d", "1/3", "2/3", 0.3267], ["Sb", "2d", "1/3", "2/3", 0.8038], ["Cl", "3e", 0.4975, 0, 0], ["Cl", "6g", 0.1717, 0.8267, 0.657]], "relaxed_in": "LAK", "starting_structure": "a measured one from the Crystallography Open Database", "before_relaxation": {"space_group": "P321", "cell": {"a": 7.633, "c": 9.345}, "sites": [["Cs", "1a", 0, 0, 0], ["Cs", "2d", "1/3", "2/3", 0.3241], ["Sb", "2d", "1/3", "2/3", 0.8139], ["Cl", "3e", 0.4706, 0, 0], ["Cl", "6g", 0.1517, 0.7947, 0.6781]]}}, "values": {"volume_Å3_per_atom": 33.26, "density_g_per_cm3": 3.43, "formation_energy_eV_per_atom": -1.721, "band_gap_eV": 2.72, "least_direct_gap_eV": 2.86, "magnetic_order": "none"}, "measured": ["Measured at an unlisted temperature: a = 7.633 Å and c = 9.345 Å (Zeitschrift für Kristallographie 134, 142, 1971; COD 8104220). The relaxed volume is 1.2% smaller. In the measured cell, the relaxed fractional coordinates put every atom within 0.30 Å of its measured place. One Sb atom's 6 nearest Cl in the measured crystal lie at a mean of 2.62 Å, and in the relaxed one the same atoms lie at a mean of 2.69 Å. Either the calculation or the measurement may be at fault, since published coordinates are often much less sure than the cell."], "notes_on_the_results": {"notes": ["Relaxed Cs₃Sb₂Cl₉: space group P321, which is within 0.1 Å of space group P-3m1, 14 atoms in the primitive cell, 33.26 Å³ per atom, 3.43 g/cm³", "Neighbours: Cs1 has 12 Cl (3 at 3.77, 3 at 3.81 and 6 at 3.93 Å) [CsCl₁₂ cuboctahedron]. Cs2 has 12 Cl at 3.74 to 3.80 Å [CsCl₁₂ cuboctahedron]. Sb has 6 Cl (3 at 2.52 and 3 at 2.86 Å). Cl1 has 2 Sb at 2.86 Å (179° apart) and 4 Cs (2 at 3.76, 1 at 3.77 and 1 at 3.81 Å). Cl2 has 1 Sb at 2.52 Å and 4 Cs at 3.74 to 3.93 Å.", "DFT ends in this structure both from the starting structure and from a learned potential's guess.", "Formation energy: −1.721 eV per atom, from bcc Cs (space group Im-3m), rhombohedral Sb (space group R-3m) and Cl₂ molecules.", "Magnetism: no moments survive from a start with parallel spins.", "Band gap (LAK): 2.72 eV, indirect, from Γ to a point near k = (0, 0.17, 0.42). The least direct gap is 2.86 eV, at Γ. Here k is in the reciprocal axes of the conventional cell."]}, "run_times": {"this_calculation": ["VASP, LAK single point, 2 runs (14 atoms, 18 k-points, spin-polarised, light settings): 5.8 min each on 4 vCPUs (AMD EPYC).", "The learned potential PET-OMat, finite-difference Hessian to precondition DFT's relaxation, 3 runs (14 atoms): 10 to 13 s each on 4 vCPUs (AMD EPYC), summing to 34 s.", "VASP, LAK relaxation, 2 runs (14 atoms): 5.2 min (4×4×4 k-mesh, 3 steps) and 8.7 min (18 k-points, 5 steps) on 16 vCPUs.", "VASP, LAK relaxation (14 atoms, 9 k-points, 8 steps): 14 min on 4 vCPUs (AMD EPYC).", "VASP, LAK single point with band energies (14 atoms, 18 k-points, bands at 39 k-points): 15 min on 4 vCPUs (AMD EPYC).", "Together these used 6.5 vCPU-hours."]}}